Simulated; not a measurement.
{"formula": "HfZr2Co4As4", "space_group": "Pm", "property": "Bader charges", "method": {"name": "r²SCAN, with Bader's analysis of the density", "program": "our DFT code", "known_error": "In our tests on over 100 crystals, our DFT code's and VASP's mean charges of an element differed by 0.01 e in the median, and by about 0.3 e at most, in perchlorates, where our DFT code's match a calculation with all the electrons."}, "notes": ["Sites are numbered by element in the order of the structure's list, and are given only where an element's atoms differ by 0.05 e or more.", "A Bader charge is not an oxidation state: in a salt it's usually smaller, and in an alloy it also counts how the atoms share the space.", "Our own script averages the atoms' charges, and gives any maximum of the density on a bond between two like atoms of a non-metal or metalloid to those atoms.", "Electrons between the atoms, as in an electride, count as an atom's unless the density has a maximum there.", "The values leave out spin–orbit coupling.", "The remaining notes are on the crystal's structure and ground state.", "r²SCAN puts the magnetic metals Cr, Fe and Co too low in energy beside many of their compounds, so one that has been made can seem unstable, most of all where that element is among its competing phases.", "r²SCAN can give a metal moments that are too large, or that the real one lacks, and can choose the wrong order."], "caution": "The crystal's structure or ground state is in some doubt; see the notes after the results.", "values": {"mean_charges_e": {"Hf": 1.64, "Zr": 1.57, "Co": -0.16, "As": -1.04}, "charges_of_unlike_sites_e": {"Zr1": 1.54, "Zr2": 1.6, "Co1": -0.25, "Co2": -0.11, "Co3": -0.06, "Co4": -0.2, "As1": -0.93, "As2": -0.88, "As3": -1.09, "As4": -1.26}, "mean_basin_volumes_Å3": {"Hf": 13.8, "Zr": 13.6, "Co": 13.0, "As": 20.5}}, "structure": {"cell": {"a": 6.383, "b": 3.866, "c": 7.099, "beta": 92.22}, "sites": [["Hf", "1a", 0, 0, 0], ["Zr", "1a", 0.4911, 0, 0.8569], ["Zr", "1b", 0.5288, 0.5, 0.4737], ["Co", "1a", 0.3941, 0, 0.2251], ["Co", "1a", 0.8787, 0, 0.6258], ["Co", "1b", 0.1613, 0.5, 0.7186], ["Co", "1b", 0.6671, 0.5, 0.1121], ["As", "1a", 0.2289, 0, 0.5303], ["As", "1a", 0.7668, 0, 0.2998], ["As", "1b", 0.286, 0.5, 0.0699], ["As", "1b", 0.7873, 0.5, 0.7921]], "relaxed_in": "r²SCAN", "starting_structure": "a calculated one from the Open Quantum Materials Database"}, "ground_state": {"method": "r²SCAN", "program": "our DFT code", "energy_above_hull_meV_per_atom": 81, "magnetic_order": "antiferromagnetic", "kind_of_order_is_decided_in_this_method": false}, "notes_on_the_results": {"notes": ["The remaining notes are on the crystal's structure and ground state.", "The magnetic order is undecided, since the lowest states are too close to rank with confidence."]}, "run_times": {"this_property": ["Our DFT code, r²SCAN single point with Bader charges (22 atoms, 256 k-points, spin-polarised): 5.5 min on 16 vCPUs (Intel Xeon)."]}}